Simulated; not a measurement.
{"formula": "Bi2MgTiO6", "space_group": "P1", "property": "elastic stiffness", "method": {"name": "r²SCAN, from the stresses under strains of about 1% with the atoms relaxed, at 0 K", "program": "dft", "known_error": "In our tests of r²SCAN on semiconductors and insulators without moments, the bulk modulus was typically 6% from the measured one (167 crystals), and the shear modulus 4%, mostly too high (57)."}, "notes": ["The constants are the independent ones, in Voigt's notation, with x along a and y in the plane of a and b.", "The first three moduli are a polycrystal's, as Hill's means of Reuss's and Voigt's bounds, and they give the sound speeds and the Debye temperature. The hydrostatic bulk modulus is a single crystal's, in the limit of zero pressure. The minimum conductivity is Cahill's estimate of what vibrations alone would carry in the same solid fully disordered, at high temperature, and isn't the crystal's.", "An elastically stable crystal can still have unstable vibrations.", "The values leave out spin–orbit coupling.", "The remaining notes are on the crystal's structure and ground state.", "With spin–orbit coupling a gap in r²SCAN is usually too narrow, so it needn't be nearer the real one than the gap without."], "caution": "Some of these results are doubtful; see the notes after them.", "values": {"bulk_modulus_GPa": 60.4, "shear_modulus_GPa": 35.8, "young_modulus_GPa": 89.7, "poisson_ratio": 0.25, "elastically_stable": true, "elastic_constants_GPa": {"C11": 171, "C12": 21.3, "C13": 49.1, "C22": 174, "C23": 51.6, "C33": 59.5, "C44": 39.4, "C55": 38.4, "C66": 39.8, "C14": -0.9, "C15": 15.9, "C16": -4.0, "C24": -2.6, "C25": 16.4, "C26": -8.2, "C34": 6.5, "C35": 17.2, "C36": -4.0, "C45": 2.1, "C46": 7.1, "C56": 4.5}, "density_g_per_cm3": 7.12, "hydrostatic_bulk_modulus_GPa": 48.7, "bulk_modulus_bounds_GPa": [48.7, 72.1], "shear_modulus_bounds_GPa": [29.2, 42.4], "universal_anisotropy_index": 2.7, "bulk_over_shear_modulus": 1.69, "young_moduli_along_x_y_z_GPa": [125, 123, 29.7], "linear_compressibilities_along_x_y_z_per_TPa": [1.56, 1.34, 17.7], "longitudinal_sound_speed_km_per_s": 3.9, "transverse_sound_speed_km_per_s": 2.24, "mean_sound_speed_km_per_s": 2.49, "debye_temperature_K": 310, "minimum_lattice_thermal_conductivity_W_per_m_K": 0.82}, "structure": {"cell": {"a": 5.42, "b": 5.426, "c": 5.935, "alpha": 62.75, "beta": 64.53, "gamma": 88.65}, "sites": [["Bi", "1a", 0, 0, 0], ["Bi", "1a", 0.4697, 0.5579, -0.0047], ["Mg", "1a", 0.3232, 0.8434, 0.4232], ["Ti", "1a", 0.8179, 0.3208, 0.409], ["O", "1a", 0.1292, 0.644, 0.3057], ["O", "1a", 0.144, 0.1694, 0.2811], ["O", "1a", 0.1557, 0.6868, 0.8373], ["O", "1a", 0.6428, 0.646, 0.3012], ["O", "1a", 0.6451, 0.1497, 0.2929], ["O", "1a", 0.6525, 0.1139, 0.7907]], "relaxed_in": "r²SCAN", "starting_structure": "a calculated one from the Alexandria database"}, "ground_state": {"method": "r²SCAN", "program": "dft", "energy_above_hull_meV_per_atom": 25, "magnetic_order": "none"}, "notes_on_the_results": {"notes": ["The crystal is so anisotropic that its polycrystal's moduli are only a rough guide.", "The remaining notes are on the crystal's structure and ground state.", "Another structure of this formula, one from the Materials Project in space group R3, lies 11 meV per atom below the crystal.", "Without spin–orbit coupling, a wide gap in r²SCAN of an oxide of Bi is typically within about 10% of the measured edge of absorption."]}, "run_times": {"this_property": ["r²SCAN relaxation in a fixed cell for the elastic constants, 13 runs (10 atoms, 175 k-points): from 17 s (7 steps) to 1.7 min (6 steps) on 16 vCPUs, summing to 6.3 min."]}}